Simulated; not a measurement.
{"formula": "Ca2Zn2Ge", "space_group": "C2/m", "property": "Bader charges", "method": {"name": "r²SCAN, with Bader's analysis of the density", "program": "our DFT code", "known_error": "In our tests on over 100 crystals, our DFT code's and VASP's mean charges of an element differed by 0.01 e in the median, and by about 0.3 e at most, in perchlorates, where our DFT code's match a calculation with all the electrons."}, "notes": ["Sites are numbered by element in the order of the structure's list, and are given only where an element's atoms differ by 0.05 e or more.", "A Bader charge is not an oxidation state: in a salt it's usually smaller, and in an alloy it also counts how the atoms share the space.", "Our own script averages the atoms' charges, and gives any maximum of the density on a bond between two like atoms of a non-metal or metalloid to those atoms.", "Electrons between the atoms, as in an electride, count as an atom's unless the density has a maximum there."], "structure": {"cell": {"a": 10.601, "b": 4.345, "c": 10.961, "beta": 116.6}, "sites": [["Ca", "4i", 0.0214, 0, 0.3424], ["Ca", "4i", 0.1972, 0, 0.112], ["Zn", "4i", 0.3587, 0, 0.4455], ["Zn", "4i", 0.4927, 0, 0.113], ["Ge", "4i", 0.2763, 0, 0.6657]], "relaxed_in": "r²SCAN", "starting_structure": "a calculated one from the Alexandria database"}, "values": {"mean_charges_e": {"Ca": 1.34, "Zn": -0.68, "Ge": -1.32}, "charges_of_unlike_sites_e": {"Zn1": -0.27, "Zn2": -1.09}, "mean_basin_volumes_Å3": {"Ca": 15.3, "Zn": 26.3, "Ge": 29.6}}, "ground_state": {"method": "r²SCAN", "program": "our DFT code", "energy_above_hull_meV_per_atom": 61, "magnetic_order": "none"}, "run_times": {"this_property": ["Our DFT code, r²SCAN single point with Bader charges (10 atoms, 450 k-points): 17 s on 16 vCPUs (AMD EPYC)."]}}